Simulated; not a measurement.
{"formula": "Ba4GeN4", "space_group": "P-1", "property": "relaxed structure and formation energy", "method": {"name": "r²SCAN", "program": "dft", "known_error": "On compounds other than oxides and halides in our tests, it missed measured formation enthalpies by 0.06 eV per atom and volumes by 1.6% on average. Its competing phases and elements may have used any of our builds. Put on one zero, their energies agreed within 0.13 meV per atom in nine of ten, but about one magnetic run in fifty ended in another state."}, "notes": ["A learned potential took the relaxation's first steps, and DFT finished it. No distortion of lower symmetry was looked for, except any that an order of spins or orbitals brings, so the crystal may be unstable against one.", "The hull is built from a list of measured and predicted phases of these elements, in the same method. Most of those were relaxed by a learned potential and then loosely by DFT, which in a few left the potential's cell as it was.", "A label such as Ba1 counts that element's sites, in the structure's order.", "The formation energy is relative to bcc Ba, diamond Ge and N₂ molecules.", "The relaxed crystal is itself among the listed phases, one from the Materials Project.", "The gap in r²SCAN is typically 20 to 30% too narrow, by our tests."], "structure": {"cell": {"a": 6.911, "b": 6.92, "c": 9.091, "alpha": 83.85, "beta": 74.11, "gamma": 63.63}, "sites": [["Ba", "2i", 0.0199, 0.2275, 0.0572], ["Ba", "2i", 0.1118, 0.3318, 0.633], ["Ba", "2i", 0.2702, 0.7974, 0.5438], ["Ba", "2i", 0.4233, 0.7399, 0.1312], ["Ge", "2i", 0.3626, 0.2669, 0.2447], ["N", "2i", 0.1441, 0.1651, 0.3477], ["N", "2i", 0.2312, 0.4601, 0.0888], ["N", "2i", 0.3434, 0.9515, 0.835], ["N", "2i", 0.3446, 0.4717, 0.3812]], "relaxed_in": "r²SCAN", "before_relaxation": {"source": "a calculated one from the Materials Project", "space_group": "P-1", "cell": {"a": 7.039, "b": 7.053, "c": 9.217, "alpha": 83.36, "beta": 74, "gamma": 63.07}, "sites": [["Ba", "2i", 0.0255, 0.2268, 0.0561], ["Ba", "2i", 0.1119, 0.3278, 0.6335], ["Ba", "2i", 0.2676, 0.7928, 0.5441], ["Ba", "2i", 0.4251, 0.7325, 0.1294], ["Ge", "2i", 0.3635, 0.2653, 0.2461], ["N", "2i", 0.1512, 0.1589, 0.3485], ["N", "2i", 0.2288, 0.4624, 0.091], ["N", "2i", 0.3403, 0.9471, 0.837], ["N", "2i", 0.3424, 0.4695, 0.3827]]}}, "values": {"formation_energy_eV_per_atom": -0.653, "energy_above_hull_meV_per_atom": 44, "cohesive_energy_eV_per_atom": 4.12, "band_gap_eV": 1.5, "gap_is_direct": true, "least_direct_gap_eV": 1.5, "density_g_per_cm3": 6.01, "volume_Å3_per_atom": 20.81, "magnetic_order": "none", "dimensions_of_bonding": 3, "is_polar": false, "nearest_neighbours_Å": {"Ge–N": 1.91, "Ba–N": 2.58}, "neighbours": {"Ba1 and Ba3": "5 N at 2.60 to 3.20 Å", "Ba2": "6 N at 2.77 to 3.13 Å", "Ba4": "6 N at 2.58 to 3.27 Å", "Ge": "4 N (1 at 1.91, 2 at 1.92 and 1 at 1.96 Å) [GeN₄ tetrahedron, angles 101 to 116°]", "N1 and N3": "1 Ge at 1.91 to 1.92 Å and 6 Ba at 2.66 to 3.27 Å", "N2 and N4": "1 Ge at 1.92 to 1.96 Å and 5 Ba at 2.58 to 2.93 Å"}, "shortest_distances_of_other_pairs_Å": {"Ba–Ge": 3.21, "Ba–Ba": 3.36}, "lowest_mixture_of_other_formulas": [{"formula": "Ba3Ge2N2", "space_group": "P2_1/m", "share_of_atoms": 0.389, "formation_energy_eV_per_atom": -0.759, "structure_is_from": "the Materials Project"}, {"formula": "BaN2", "space_group": "C2/c", "share_of_atoms": 0.363, "formation_energy_eV_per_atom": -0.68, "structure_is_from": "the Materials Project"}, {"formula": "Ba12N7", "space_group": "P2/m", "share_of_atoms": 0.248, "formation_energy_eV_per_atom": -0.624, "structure_is_from": "our own calculations"}], "energy_above_that_mixture_meV_per_atom": 44}, "notes_on_the_results": {"notes": ["Through its 5 to 6 N, each Ba shares faces with 0 to 1 Ba and 0 to 1 Ge, edges with 6 to 8 Ba and 1 to 3 Ge, and corners with 7 to 13 Ba (Ba–N–Ba 81 to 175°) and 0 to 3 Ge. Through its 4 N, Ge shares a face with 1 Ba, edges with 6 Ba, and corners with 7 Ba.", "Learned potentials relaxed some other structures of this formula and put them higher, and DFT didn't calculate them. The nearest is in space group Pnma, and is estimated to lie about 235 meV per atom higher.", "No moments survive from a start with parallel spins.", "The band gap is direct, at the zone-boundary point k = (0.5, 0.5, 0.5). Here k is in the reciprocal axes of the conventional cell."]}, "run_times": {"relaxation_and_ground_state": ["The learned potential PET-MAD, first guess at the structure, which DFT may not use (18 atoms): 21 s on 4 vCPUs (Intel Xeon).", "r²SCAN single point, 2 runs (18 atoms): 12 s (36 k-points, spin-polarised) and 18 s (120 k-points) on 16 vCPUs (AMD EPYC).", "r²SCAN relaxation (18 atoms, 36 k-points, 7 steps): 13 s on 16 vCPUs (AMD EPYC).", "r²SCAN single point with band energies, 3 runs (18 atoms, 32 k-points): from 7 s (bands at 15 k-points) to 23 s (bands at 104 k-points) on 16 vCPUs, summing to 41 s.", "Together these used 24 vCPU-minutes."]}}